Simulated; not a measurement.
{"formula": "Cs2BaCu2F7", "space_group": "I4/mmm", "property": "magnetic ordering temperature, exchange couplings and magnons", "method": {"name": "r²SCAN+U (U = 3 eV on Cu) fit to collinear orders' energies, with a classical Monte Carlo", "program": "The DFT code and UppASD 6.0.2", "known_error": "Our tests had too few crystals with such spins to give its error."}, "notes": ["The couplings are from the energies of collinear orders, with the relaxed crystal held. 13 runs were made, in cells of up to 24 atoms. The k-meshes have 48 to 100 points.", "The Curie–Weiss temperature is much rougher than an ordering temperature, and can have the wrong sign where couplings compete.", "With the same couplings, quantum spins S would have mean-field and Curie–Weiss temperatures (S + 1)/S times as large as these classical ones.", "With a U the couplings and magnons may still be too strong. Classical spins order too low, which can hide that in the temperature.", "The remaining notes are on the crystal's structure and ground state.", "In our tests on five chlorides and bromides, the gap in r²SCAN with a U was up to 1.5 eV too narrow. We have tested no fluoride, whose gap may be several eV too narrow.", "r²SCAN+U can choose the wrong magnetic order, or give one to a crystal that really has none."], "caution": "Some of these results are doubtful; see the notes after them.", "structure": {"cell": {"a": 4.304, "c": 22.151}, "sites": [["Cs", "4e", 0, 0, 0.1813], ["Ba", "2a", 0, 0, 0], ["Cu", "4e", 0, 0, 0.4087], ["F", "2b", 0, 0, 0.5], ["F", "4e", 0, 0, 0.3191], ["F", "8g", 0, 0.5, 0.0797]], "relaxed_in": "r²SCAN+U (U = 3 eV on Cu)", "starting_structure": "a calculated one from the Alexandria database"}, "values": {"neel_temperature_K": null}, "ground_state": {"method": "r²SCAN+U", "program": "dft", "energy_above_hull_meV_per_atom": 57, "magnetic_order": "antiferromagnetic"}, "notes_on_the_results": {"notes": ["Without a U, this fit gave KCuF₃ five times its measured temperature, so with spins on Cu none of the figures below is given as a value.", "They are fitted to E = −Σ J e·e over pairs of unit vectors, so a positive J favours parallel spins. There are 6 couplings, out to 7.7 Å, which take in those of longer bonds. Of the couplings, 3 are too small to tell from none, and taken as none. The fit misses the energies by 2.4 meV per spin, where those energies span 74 meV per spin. So large a misfit could hide weak couplings that matter, so the results are rough. The spins are Cu 0.5 μB, by the orders' net moments.", "The chief couplings in meV, each with the first atom's number of such neighbours and how their spins lie: Cu–Cu +58.9 (1 at 4.04 Å, parallel), +1.9 (4 at 4.30 Å, opposed), −3.2 (4 at 5.91 Å, opposed).", "All of one atom's couplings add up to: Cu +64.1 meV. In such a sum each counts as positive where it favours this order. In the model, parallel spins lie 5.2 meV per spin above this order, with the structure held.", "In the model this order is stable against every small turn, so no spiral, canting or other order lies lower.", "In a classical Monte Carlo (UppASD) it orders at 18 K, against 248 K in mean field. In one direction its order has next to no stiffness, since its layers or chains are hardly coupled or since couplings cancel, and a lone layer or chain of such spins never quite orders. So the Monte Carlo's figure is only an estimate: the temperature at which the order spreads across the finite sample that was simulated, or across one of its layers. Whether and where the real crystal orders would depend on its anisotropy and on quantum fluctuations, which are left out. The Curie–Weiss temperature is +208 K for these classical spins.", "Magnons, by UppASD's linear spin-wave theory without anisotropy: their band is 494 meV wide, and long waves travel at 9.6 km/s in the fastest direction. The long waves' speed in the slowest direction couldn't be settled. The highest magnons lie above this calculation's gap of about 0.42 eV, though the theory assumes that they lie far below the electrons' own excitations. So their bandwidth may be far too high.", "The remaining notes are on the crystal's structure and ground state.", "The lowest calculated mixture of competing phases rests on the fitted energy of Cu, with which that metal's compounds are usually off by 0.1 eV for each of its atoms, and seldom by over 0.3. Alloys and other metal-rich compounds of Cu are left out in r²SCAN+U, and one of them might lower the mixture."]}, "run_times": {"this_property": ["r²SCAN+U single point, 8 runs (24 atoms, spin-polarised): from 15 s (48 k-points) to 46 s (60 k-points) on 16 vCPUs (Intel Xeon), summing to 3.6 min.", "r²SCAN+U single point, 5 runs (spin-polarised): from 18 s (12 atoms, 100 k-points) to 40 s (24 atoms, 50 k-points) on 4 vCPUs (Intel Xeon), summing to 2.6 min.", "UppASD, classical Heisenberg Monte Carlo temperature scan with the model's ground state and spin waves (4 spins and 18 couplings per cell, supercells of some thousands of spins): 32 s on 16 vCPUs (AMD EPYC).", "Together these used 76 vCPU-minutes."]}}